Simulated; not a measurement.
{"formula": "BaSn2S5", "space_group": "Pccn", "property": "spin–orbit splittings at the band edges", "method": {"name": "r²SCAN with spin–orbit coupling", "program": "dft", "known_error": "In our tests on 11 semiconductors with no atom heavier than tellurium, r²SCAN's split-off energies were typically 5% under the measured ones (in Carrier and Wei, arXiv:cond-mat/0403409), while its gaps are usually too narrow, and its spin splittings have had only one test against measurement (Sakano et al., arXiv:1205.3005)."}, "notes": ["The bands, and so the gap, were made self-consistent with spin–orbit coupling, with no atom moved.", "The crystal has an inversion, which with time reversal keeps every level twofold, so no band's spins are split.", "Coordinates of k are in the reciprocal axes of the conventional cell.", "The remaining notes are on the crystal's structure and ground state.", "The gap in r²SCAN+rVV10 is typically 20 to 30% too narrow, by our tests."], "structure": {"cell": {"a": 6.673, "b": 10.693, "c": 11.352}, "sites": [["Ba", "4c", 0.25, 0.25, 0.1979], ["Sn", "8e", 0.2463, 0.5597, 0.4716], ["S", "4d", 0.25, 0.75, 0.3438], ["S", "8e", 0.0499, 0.5287, 0.6505], ["S", "8e", 0.0708, 0.1357, 0.4364]], "relaxed_in": "r²SCAN+rVV10", "starting_structure": "a measured one from the Crystallography Open Database"}, "values": {"r²SCAN_gap_without_the_coupling_eV": 1.99, "r²SCAN_gap_with_the_coupling_eV": 1.99, "valence_top_at": "near k = (0, 0, 0.38)", "conduction_bottom_at": "Γ", "valence_spin_splitting_meV": 0, "valence_spin_splitting_coefficient_α_eV_Å": 0, "conduction_spin_splitting_meV": 0, "conduction_spin_splitting_coefficient_α_eV_Å": 0}, "measured": ["Measured on BaSn2S5 (orthorhombic): band gap 2.35 eV (single crystal, approximate value)."], "ground_state": {"method": "r²SCAN+rVV10", "program": "dft", "energy_above_hull_meV_per_atom": 6, "magnetic_order": "none"}, "notes_on_the_results": {"notes": ["Without the coupling, neither edge is a threefold level that lies clear of the other bands, so no split-off energy is given."]}, "run_times": {"this_property": ["r²SCAN single point (32 atoms, 12 k-points): 22 s on 4 vCPUs (AMD EPYC).", "r²SCAN single point (32 atoms, 54 k-points): 13 s on 16 vCPUs (AMD EPYC).", "r²SCAN single point with band energies, 3 runs (32 atoms, 12 k-points): from 9 s (bands at 7 k-points) to 22 s (bands at 48 k-points) on 16 vCPUs (AMD EPYC), summing to 45 s.", "r²SCAN+SOC single point with band energies (32 atoms, 12 k-points, with a search for the band edges over many further k-points): 43 s on 16 vCPUs (AMD EPYC).", "Together these used 28 vCPU-minutes."]}}